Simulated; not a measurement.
{"formula": "KAlPo2", "space_group": "I4/mcm", "property": "electric field gradients and quadrupole couplings", "method": {"name": "r²SCAN+rVV10", "program": "dft", "known_error": "In our tests on 74 crystals, 83 quadrupole couplings of various elements lay typically 10% from the measured ones, and within 25% four times in five, though small ones can be far off."}, "notes": ["The gradients are for atoms at rest. Vzz is the tensor's principal value of largest size. A coupling is the size of eQVzz/h, for the isotope's tabulated quadrupole moment Q (Stone, IAEA, INDC(NDS)-0833, 2021).", "Spin–orbit coupling is left out, which can move the gradients at and beside Po. In our tests it moved some heavy elements' by next to nothing, and Bi's in Bi₂Se₃ by over half.", "We haven't compared a gradient at Po with measurement, so the known error doesn't cover it.", "The remaining notes are on the crystal's structure and ground state.", "Nearly all the compounds of Po from which the hull is built are copies of like elements' compounds, so a missing competing phase is likelier than usual.", "Without spin–orbit coupling, the gap in r²SCAN+rVV10 of a compound of Pb, Bi or Po can be far wider than the real one, as it is in PbTe and Bi₂Te₃.", "With spin–orbit coupling a gap in r²SCAN+rVV10 is usually too narrow, so it needn't be nearer the real one than the gap without."], "structure": {"cell": {"a": 8.757, "c": 7.111}, "sites": [["K", "4a", 0, 0, 0.25], ["Al", "4b", 0, 0.5, 0.25], ["Po", "8h", 0.1693, 0.6693, 0]], "relaxed_in": "r²SCAN+rVV10", "starting_structure": "a guess, made by putting other elements into another crystal's structure, with its cell estimated from like compounds, by learned potentials and a fit to DFT's volumes"}, "values": {"sites": {"K": {"Vzz_1e21_V_per_m2": 1.71, "asymmetry": 0.0, "isotope": "39K", "quadrupole_coupling_size_MHz": 2.49, "highest_NQR_line_MHz": 1.25}, "Al": {"Vzz_1e21_V_per_m2": -0.3, "asymmetry": 0.0, "Vzz_axis": "along c", "isotope": "27Al", "quadrupole_coupling_size_MHz": 1.07, "highest_NQR_line_MHz": 0.321}, "Po": {"Vzz_1e21_V_per_m2": -63.8, "asymmetry": 0.44}}}, "ground_state": {"method": "r²SCAN+rVV10", "program": "dft", "energy_above_hull_meV_per_atom": 0, "magnetic_order": "none"}, "notes_on_the_results": {"notes": ["By Löwdin's projections, Al's p orbital along the axis of Vzz holds 0.58 electrons, and the two across it 0.62 each on average. These counts move charge from anions to cations, so they compare only between sites with like neighbours, and to about 0.03 electron. In our tests an imbalance of under 0.2 electron followed the gradient poorly."]}, "run_times": {"this_property": ["r²SCAN+rVV10 single point with electric field gradients (8 atoms, 192 k-points): 34 s on 4 vCPUs (Intel Xeon).", "r²SCAN+rVV10 single point (8 atoms, 192 k-points): 27 s on 4 vCPUs (Intel Xeon).", "Together these used 4.1 vCPU-minutes."]}}